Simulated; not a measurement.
{"series": "Ions by the loss of O from SOIₙ, in the gas", "what_changes": "the number of I ligands, n", "about": "These values are gathered from the members' own records, and the series may have further members that aren't given here. A pair of members is compared in the methods that have both. The methods disagree on it if two put it in opposite orders, each by more than any stated margin, and it's otherwise too close to tell if one is within that margin. Signs are counted likewise. A percentage is null where the mean size is within the margin. Agreement between methods doesn't show that they're right.", "quantities": [{"quantity": "the threshold at 0 K of dissociative attachment, with the electron on what is lost, in eV", "methods_and_checks": ["A threshold is the least energy that an electron has to bring for the parts at rest, with no barrier or resonance calculated, and a negative one means that the step gives out energy. Single points in PySCF, in a triple-zeta basis with diffuse functions (quadruple zeta for CCSD(T)), on ωB97X-D3(BJ) structures, with a shared spin–orbit shift and, unless the value is vertical, zero-point energy. A member may never have been made. Each ion has the lowest form that any start reached. Other isomers weren't searched for, and may lie lower. Thresholds of attachment aren't checked against measurements."], "members": [{"member": "e⁻ + SO → S + O⁻", "ωB97M-V": 3.93, "PBE0-D3(BJ)": 4.04, "r²SCAN-D4": 4.16, "B2GP-PLYP-D3(BJ)": 3.91, "CCSD(T)": 3.85}, {"member": "e⁻ + SOI2 → SI2 + O⁻", "ωB97M-V": 2.28, "PBE0-D3(BJ)": 2.54, "r²SCAN-D4": 2.74, "B2GP-PLYP-D3(BJ)": 2.45, "CCSD(T)": 2.38}], "agreement": {"margin": 0.05, "all methods": {"on_each_member's_sign": {"agree": 2, "disagree": 0}, "on_each_pair's_order": {"agree": 1, "disagree": 0}}, "PBE0-D3(BJ) against ωB97M-V": {"on_each_member's_sign": {"agree": 2, "disagree": 0}, "on_each_pair's_order": {"agree": 1, "disagree": 0}, "mean_difference": 0.185, "mean_absolute_difference_as_percent_of_the_mean_size": 6.0, "mean_absolute_difference_in_changes_between_members_as_percent_of_their_mean_size": 9.1}, "r²SCAN-D4 against ωB97M-V": {"on_each_member's_sign": {"agree": 2, "disagree": 0}, "on_each_pair's_order": {"agree": 1, "disagree": 0}, "mean_difference": 0.345, "mean_absolute_difference_as_percent_of_the_mean_size": 11.1, "mean_absolute_difference_in_changes_between_members_as_percent_of_their_mean_size": 13.9}, "B2GP-PLYP-D3(BJ) against ωB97M-V": {"on_each_member's_sign": {"agree": 2, "disagree": 0}, "on_each_pair's_order": {"agree": 1, "disagree": 0}, "mean_difference": 0.075, "mean_absolute_difference_as_percent_of_the_mean_size": 3.1, "mean_absolute_difference_in_changes_between_members_as_percent_of_their_mean_size": 11.5}, "CCSD(T) against ωB97M-V": {"on_each_member's_sign": {"agree": 2, "disagree": 0}, "on_each_pair's_order": {"agree": 1, "disagree": 0}, "mean_difference": 0.01, "mean_absolute_difference_as_percent_of_the_mean_size": 2.9, "mean_absolute_difference_in_changes_between_members_as_percent_of_their_mean_size": 10.9}}}, {"quantity": "the threshold at 0 K of dissociative ionisation, in eV", "methods_and_checks": ["A threshold is the least energy that an electron has to bring for the parts at rest, with no barrier or resonance calculated, and a negative one means that the step gives out energy. Single points in PySCF, in a triple-zeta basis with diffuse functions (quadruple zeta for CCSD(T)), on ωB97X-D3(BJ) structures, with a shared spin–orbit shift and, unless the value is vertical, zero-point energy. A member may never have been made. Each ion has the lowest form that any start reached. Other isomers weren't searched for, and may lie lower. The check that follows covers only the members that are marked as within it. On 16 measured thresholds of dissociative ionisation (of halomethanes, three hydrides and three carbonyls), ωB97M-V is off by a mean of 0.25 eV (2.1%), which passes the limit of 3% that was set beforehand, as do its trends."], "members": [{"member": "e⁻ + SO → S⁺ + O + 2 e⁻", "ωB97M-V": 15.79, "PBE0-D3(BJ)": 15.8, "r²SCAN-D4": 16.02, "B2GP-PLYP-D3(BJ)": 15.54, "CCSD(T)": 15.49}, {"member": "e⁻ + SOI2 → SI2⁺ + O + 2 e⁻", "ωB97M-V": 12.5, "PBE0-D3(BJ)": 12.45, "r²SCAN-D4": 12.65, "B2GP-PLYP-D3(BJ)": 12.43, "CCSD(T)": 12.49}], "agreement": {"margin": 0.05, "all methods": {"on_each_member's_sign": {"agree": 2, "disagree": 0}, "on_each_pair's_order": {"agree": 1, "disagree": 0}}, "PBE0-D3(BJ) against ωB97M-V": {"on_each_member's_sign": {"agree": 2, "disagree": 0}, "on_each_pair's_order": {"agree": 1, "disagree": 0}, "mean_difference": -0.02, "mean_absolute_difference_as_percent_of_the_mean_size": 0.2, "mean_absolute_difference_in_changes_between_members_as_percent_of_their_mean_size": 1.8}, "r²SCAN-D4 against ωB97M-V": {"on_each_member's_sign": {"agree": 2, "disagree": 0}, "on_each_pair's_order": {"agree": 1, "disagree": 0}, "mean_difference": 0.19, "mean_absolute_difference_as_percent_of_the_mean_size": 1.3, "mean_absolute_difference_in_changes_between_members_as_percent_of_their_mean_size": 2.4}, "B2GP-PLYP-D3(BJ) against ωB97M-V": {"on_each_member's_sign": {"agree": 2, "disagree": 0}, "on_each_pair's_order": {"agree": 1, "disagree": 0}, "mean_difference": -0.16, "mean_absolute_difference_as_percent_of_the_mean_size": 1.1, "mean_absolute_difference_in_changes_between_members_as_percent_of_their_mean_size": 5.5}, "CCSD(T) against ωB97M-V": {"on_each_member's_sign": {"agree": 2, "disagree": 0}, "on_each_pair's_order": {"agree": 1, "disagree": 0}, "mean_difference": -0.155, "mean_absolute_difference_as_percent_of_the_mean_size": 1.1, "mean_absolute_difference_in_changes_between_members_as_percent_of_their_mean_size": 8.8}}}, {"quantity": "the threshold at 0 K of dissociative attachment, with the electron on what remains, in eV", "methods_and_checks": ["A threshold is the least energy that an electron has to bring for the parts at rest, with no barrier or resonance calculated, and a negative one means that the step gives out energy. Single points in PySCF, in a triple-zeta basis with diffuse functions (quadruple zeta for CCSD(T)), on ωB97X-D3(BJ) structures, with a shared spin–orbit shift and, unless the value is vertical, zero-point energy. A member may never have been made. Each ion has the lowest form that any start reached. Other isomers weren't searched for, and may lie lower. Thresholds of attachment aren't checked against measurements."], "members": [{"member": "e⁻ + SO → S⁻ + O", "ωB97M-V": 3.27, "PBE0-D3(BJ)": 3.34, "r²SCAN-D4": 3.52, "B2GP-PLYP-D3(BJ)": 3.28, "CCSD(T)": 3.21}, {"member": "e⁻ + SOI2 → SI2⁻ + O", "ωB97M-V": 1.57, "PBE0-D3(BJ)": 1.65, "r²SCAN-D4": 1.85, "B2GP-PLYP-D3(BJ)": 1.63, "CCSD(T)": 1.62}], "agreement": {"margin": 0.05, "all methods": {"on_each_member's_sign": {"agree": 2, "disagree": 0}, "on_each_pair's_order": {"agree": 1, "disagree": 0}}, "PBE0-D3(BJ) against ωB97M-V": {"on_each_member's_sign": {"agree": 2, "disagree": 0}, "on_each_pair's_order": {"agree": 1, "disagree": 0}, "mean_difference": 0.075, "mean_absolute_difference_as_percent_of_the_mean_size": 3.1, "mean_absolute_difference_in_changes_between_members_as_percent_of_their_mean_size": 0.6}, "r²SCAN-D4 against ωB97M-V": {"on_each_member's_sign": {"agree": 2, "disagree": 0}, "on_each_pair's_order": {"agree": 1, "disagree": 0}, "mean_difference": 0.265, "mean_absolute_difference_as_percent_of_the_mean_size": 11.0, "mean_absolute_difference_in_changes_between_members_as_percent_of_their_mean_size": 1.8}, "B2GP-PLYP-D3(BJ) against ωB97M-V": {"on_each_member's_sign": {"agree": 2, "disagree": 0}, "on_each_pair's_order": {"agree": 1, "disagree": 0}, "mean_difference": 0.035, "mean_absolute_difference_as_percent_of_the_mean_size": 1.4, "mean_absolute_difference_in_changes_between_members_as_percent_of_their_mean_size": 2.9}, "CCSD(T) against ωB97M-V": {"on_each_member's_sign": {"agree": 2, "disagree": 0}, "on_each_pair's_order": {"agree": 1, "disagree": 0}, "mean_difference": -0.005, "mean_absolute_difference_as_percent_of_the_mean_size": 2.3, "mean_absolute_difference_in_changes_between_members_as_percent_of_their_mean_size": 6.5}}}]}